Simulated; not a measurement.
{"formula": "V2Ni8B", "space_group": "Immm", "property": "magnetic ordering temperature, exchange couplings and magnons", "method": {"name": "r²SCAN linear response, with a classical Monte Carlo", "program": "The DFT code and UppASD 6.0.2"}, "notes": ["The spins are turned slightly, with all the electrons free to relax, and the energy is mapped on E = −Σ J e·e over pairs of unit vectors, so a positive J favours parallel spins.", "The Curie–Weiss temperature is much rougher than an ordering temperature, and can have the wrong sign where couplings compete.", "A coupling's neighbours are the number of such pairs that an atom of its first site has, on average."], "caution": "Some of these results are doubtful; see the notes after them.", "values": {"curie_temperature_K": 15, "mean_field_temperature_K": 20, "curie_weiss_temperature_K": 20, "model_keeps_the_order": true, "magnon_bandwidth_meV": 85, "mean_spins_with_what_they_induce_μB": {"V": 0.19}, "chief_couplings": [{"pair": "V–V", "distance_Å": 3.48, "neighbours": 4, "J_meV": -0.08}, {"pair": "V–V", "distance_Å": 4.02, "neighbours": 2, "J_meV": -0.08}, {"pair": "V–V", "distance_Å": 4.95, "neighbours": 2, "J_meV": 1.37}, {"pair": "V–V", "distance_Å": 6.38, "neighbours": 4, "J_meV": 0.1}, {"pair": "V–V", "distance_Å": 6.63, "neighbours": 2, "J_meV": 0.06}, {"pair": "V–V", "distance_Å": 6.63, "neighbours": 8, "J_meV": -0.02}, {"pair": "V–V", "distance_Å": 7.82, "neighbours": 4, "J_meV": 0.17}, {"pair": "V–V", "distance_Å": 9.9, "neighbours": 2, "J_meV": 0.32}]}, "structure": {"cell": {"a": 4.018, "b": 4.951, "c": 11.624}, "sites": [["V", "4i", 0, 0, 0.1901], ["Ni", "4g", 0, 0.2523, 0], ["Ni", "4j", 0.5, 0, 0.3116], ["Ni", "8l", 0, 0.2553, 0.3746], ["B", "2c", 0.5, 0.5, 0]], "relaxed_in": "r²SCAN", "starting_structure": "a calculated one from the Alexandria database"}, "ground_state": {"method": "r²SCAN", "program": "dft", "energy_above_hull_meV_per_atom": 74, "magnetic_order": "ferromagnetic", "kind_of_order_is_decided_in_this_method": false}, "notes_on_the_results": {"notes": ["No d or f shell in it has a moment of over 0.25 μB, so the model takes the atoms with the largest moments for its spins. Such moments needn't act as rigid spins, so its temperatures may be far off.", "In this calculation it is a metal.", "All of one atom's couplings add up to: V +5.22 meV. The model fades them out between 12 and 24 Å, and each sum is of the faded ones, though the chief couplings are given whole.", "In the model this order is stable against every small turn, so no spiral, canting or other order lies lower.", "Moments this small change their size as they turn, which the model leaves out, so the temperatures may be wrong by a factor of two or more.", "The magnons are from linear spin-wave theory without anisotropy, and the stiffness D of ħω = Dq² is 274 meV Å², the geometric mean of three principal values that run from 71 to 1500. That is an exchange stiffness A of 0.36 pJ/m. But the long waves depend too much on distant couplings for that to be given as a value. The higher magnons would be broadened by the electrons' spin flips. The model holds these small moments at a fixed size, so its magnons may be far off.", "The response is on a k-mesh of 864 points, with a smearing of 0.1 eV.", "A metal's distant couplings converge slowly. In our test on 142 metals of up to 16 atoms, by the force theorem, a k-mesh 1.5 times as fine, with the couplings faded out by 36 Å, changed the mean-field temperature by a median 1%. It changed those stiffnesses and magnon speeds that we would give as values by a median 3%, and one in ten by over 14%, and it reversed the order's stability against small turns in 9 of the metals.", "The remaining notes are on the crystal's structure and ground state.", "The magnetic order is undecided, since the lowest states are too close to rank with confidence. DFT often gives a metal weak moments that the real one lacks, so this one's may not be real."]}, "run_times": {"this_property": ["r²SCAN single point (11 atoms, 144 k-points, spin-polarised, light settings): 12 s on 4 vCPUs (Intel Xeon).", "r²SCAN single point with exchange couplings (11 atoms, 864 k-points, spin-polarised): 12 min on 16 vCPUs (Intel Xeon).", "UppASD, classical Heisenberg Monte Carlo temperature scan with the model's ground state and spin waves (2 spins and 1,000 couplings per cell, supercells of some thousands of spins): 5.6 min on 2 vCPUs (AMD EPYC).", "Together these used 3.3 vCPU-hours."]}}